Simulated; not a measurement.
{"formula": "CrTaSe4", "space_group": "P2/m", "property": "plasma frequency and Fermi velocity", "method": {"name": "r²SCAN+rVV10", "program": "The DFT code and BoltzTraP2 26.3.1", "known_error": "In our tests on 28 metals, its plasma frequencies missed the measured ones by 13% in the median and were mostly too high, most of all in the magnets Fe and FeSn, at 1.7 and 2.6 times the measured."}, "notes": ["BoltzTraP2 interpolated the bands from 12128 irreducible k-points. The sums over the Fermi surface are at 300 K, without spin–orbit coupling. The plasma frequency is Drude's, unscreened. All electrons are taken to have one mean free path λ, which isn't calculated. Correlations that make electrons heavier are left out.", "These are the figures of the magnetic order that is given, and can change much with that order.", "The remaining notes are on the crystal's structure and ground state.", "Without a U, r²SCAN+rVV10 can turn an insulating sulfide or selenide with moments into a metal, as r²SCAN did GaV₄S₈ in our tests, though most such metals had no gap in HSE06 either.", "r²SCAN+rVV10 can give a metal moments that are too large, or that the real one lacks, and can choose the wrong order."], "values": {"plasma_frequency_eV": 1.66, "rms_fermi_velocity_1e5_m_per_s": 4.23, "resistivity_times_mean_free_path_1e-16_ohm_m2": 79.7, "lowest_plasma_frequency_eV": 0.41, "highest_plasma_frequency_eV": 2.51, "resistivity_times_mean_free_path_along_best_axis_1e-16_ohm_m2": 37.5, "resistivity_times_mean_free_path_along_worst_axis_1e-16_ohm_m2": 950}, "structure": {"cell": {"a": 6.076, "b": 3.547, "c": 6.61, "beta": 107.49}, "sites": [["Cr", "1a", 0, 0, 0], ["Ta", "1e", 0.5, 0.5, 0], ["Se", "2m", 0.2469, 0, 0.7524], ["Se", "2n", 0.2399, 0.5, 0.2399]], "relaxed_in": "r²SCAN+rVV10", "starting_structure": "a calculated one from the Alexandria database"}, "ground_state": {"method": "r²SCAN+rVV10", "program": "dft", "energy_above_hull_meV_per_atom": 0, "magnetic_order": "antiferromagnetic"}, "notes_on_the_results": {"notes": ["The plasma frequency is 2.51 eV along b, 1.35 at 4° from a and 0.41 at 4° from the normal to the ab plane, with a root mean square of 1.66. On their own k-mesh, these sums have 0.13 states per eV and atom at the Fermi level.", "The resistivity times λ is 37.5 × 10⁻¹⁶ Ω m² along b, 100 at 4° from a and 950 at 4° from the normal to the ab plane, with a harmonic mean of 79.7."]}, "run_times": {"this_property": ["r²SCAN+rVV10 single point with band energies, 36 runs (12 atoms, 336 k-points, spin-polarised): from 36 s (bands at 80 k-points) to 78 s (bands at 673 k-points) on 16 vCPUs (AMD EPYC), summing to 38 min.", "BoltzTraP2, band interpolation and Boltzmann transport, 4 runs (12 atoms, 10 bands): from 3 s (80 irreducible k-points) to 13 s (1,540 irreducible k-points) on 4 vCPUs, summing to 23 s.", "BoltzTraP2, band interpolation and Boltzmann transport, 2 runs (12 atoms, 10 bands): 60 s (4,406 irreducible k-points) and 6.4 min (12,128 irreducible k-points) on 32 vCPUs (AMD EPYC).", "Together these used 14 vCPU-hours."]}}